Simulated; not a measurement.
{"formula": "Ni2RuRh5", "space_group": "I4/mmm", "property": "Bader charges", "method": {"name": "r²SCAN, with Bader's analysis of the density", "program": "our DFT code", "known_error": "In our tests on over 100 crystals, our DFT code's and VASP's mean charges of an element differed by 0.01 e in the median, and by about 0.3 e at most, in perchlorates, where our DFT code's match a calculation with all the electrons."}, "notes": ["Sites are numbered by element in the order of the structure's list, and are given only where an element's atoms differ by 0.05 e or more.", "A Bader charge is not an oxidation state: in a salt it's usually smaller, and in an alloy it also counts how the atoms share the space.", "Our own script averages the atoms' charges, and gives any maximum of the density on a bond between two like atoms of a non-metal or metalloid to those atoms.", "Electrons between the atoms, as in an electride, count as an atom's unless the density has a maximum there.", "The remaining notes are on the crystal's structure and ground state.", "r²SCAN can give a metal moments that are too large, or that the real one lacks, and can choose the wrong order."], "caution": "The crystal's structure or ground state is in some doubt; see the notes after the results.", "values": {"mean_charges_e": {"Ni": 0.24, "Ru": 0.14, "Rh": -0.12}, "charges_of_unlike_sites_e": {"Rh1": -0.08, "Rh2": -0.13}, "mean_basin_volumes_Å3": {"Ni": 10.3, "Ru": 13.9, "Rh": 14.1}}, "structure": {"cell": {"a": 5.318, "c": 7.449}, "sites": [["Ni", "4c", 0, 0.5, 0], ["Ru", "2a", 0, 0, 0], ["Rh", "2b", 0, 0, 0.5], ["Rh", "8f", 0.25, 0.25, 0.25]], "relaxed_in": "r²SCAN", "starting_structure": "a calculated one from the Alexandria database"}, "ground_state": {"method": "r²SCAN", "program": "our DFT code", "energy_above_hull_meV_per_atom": 60, "magnetic_order": "ferromagnetic"}, "notes_on_the_results": {"notes": ["The remaining notes are on the crystal's structure and ground state.", "The ground state leaves out spin–orbit coupling, which is strong on Ru, and can change or remove the moments, and with them the order and any gap."]}, "run_times": {"this_property": ["Our DFT code, r²SCAN single point with Bader charges (8 atoms, 10×10×10 k-mesh, spin-polarised): 2.3 min on 4 vCPUs (Intel Xeon)."]}}